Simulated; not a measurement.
{"formula": "Sr4HfTi3O12", "space_group": "Cmmm", "property": "effective masses", "method": {"name": "r²SCAN without spin–orbit coupling or phonons, as the bare bands' conductivity masses, averaged over each edge's carriers at 300 K", "program": "The DFT code and BoltzTraP2 26.3.1", "known_error": "In our tests against HSE06 with spin–orbit coupling, r²SCAN's mean masses were 8% off for the electrons of 12 semiconductors and 13% off for the holes of nine, which were mostly too light."}, "notes": ["A carrier's mass is the harmonic mean over directions.", "The distance to the next band is the least at one k-point, among the states within 0.1 eV of the edge.", "Values are capped at 50 mₑ. A heavier mass is only rough, and the interpolation's noise can make it far too light.", "The calculated cell is nearly 4 copies of a smaller one. That folds the bands, so the next band can be the same one, brought from another wavevector.", "The remaining notes are on the crystal's structure and ground state.", "The gap in r²SCAN is typically 20 to 30% too narrow, by our tests."], "values": {"electron_mass_mₑ": 0.72, "electron_masses_by_direction_mₑ": {"along a": 0.47, "along c": 0.49, "along b": "over 50"}, "electron_density_of_states_mass_mₑ": 1.7, "effective_density_of_conduction_states_at_300_K_per_cm3": 5.5e+19, "distance_to_the_next_conduction_band_eV": 0.16, "hole_mass_mₑ": 2.2, "hole_masses_by_direction_mₑ": {"along c": 1.8, "along a": 2.4, "along b": 2.5}, "hole_density_of_states_mass_mₑ": 5.4, "effective_density_of_valence_states_at_300_K_per_cm3": 3.1e+20, "distance_to_the_next_valence_band_eV": 0.0}, "structure": {"cell": {"a": 7.921, "b": 15.817, "c": 3.978}, "sites": [["Sr", "8p", 0.2419, 0.1278, 0], ["Hf", "2c", 0.5, 0, 0.5], ["Ti", "2d", 0, 0, 0.5], ["Ti", "4j", 0, 0.2493, 0.5], ["O", "2a", 0, 0, 0], ["O", "2b", 0.5, 0, 0], ["O", "4f", 0.25, 0.25, 0.5], ["O", "4h", 0.2417, 0, 0.5], ["O", "4i", 0, 0.2466, 0], ["O", "4j", 0, 0.1249, 0.5], ["O", "4j", 0, 0.3696, 0.5]], "relaxed_in": "r²SCAN", "starting_structure": "a calculated one from the Materials Project"}, "ground_state": {"method": "r²SCAN", "program": "dft", "energy_above_hull_meV_per_atom": 22, "magnetic_order": "none"}, "notes_on_the_results": {"notes": ["Electrons: 0.47 mₑ along a, 0.49 along c and 410 along b, with a harmonic mean of 0.72. Their density-of-states mass, with all bands and valleys, is 1.69 mₑ. At the edge's own wavevector, the next band lies 0.25 eV higher. Among the states within 0.1 eV of the edge, that vertical distance falls to about 0.16 eV.", "Two bands meet at the valence top."]}, "run_times": {"this_property": ["r²SCAN single point with band energies, 5 runs (20 atoms, 32 k-points): from 10 s (bands at 48 k-points) to 34 s (bands at 320 k-points) on 16 vCPUs (AMD EPYC), summing to 2.1 min.", "r²SCAN single point with band energies, 2 runs (20 atoms, 32 k-points): 10 s (bands at 1 k-point) and 17 s (bands at 29 k-points) on 4 vCPUs (AMD EPYC).", "BoltzTraP2, band interpolation and Boltzmann transport (20 atoms, 8 bands, 569 irreducible k-points): 27 s on 4 vCPUs (AMD EPYC).", "Together these used 38 vCPU-minutes."]}}